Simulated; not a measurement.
{"formula": "DyCu2Ge2", "space_group": "I4/mmm", "property": "surface energy and work function", "of": {"face": "(0 0 1)", "termination": "half a plane of Dy, with Ge at 1.22 Å beneath it as cut"}, "method": {"name": "r²SCAN on a slab", "program": "our DFT code", "known_error": "In our r²SCAN tests, work functions were 0.2 eV too low on average and up to 0.7 (37 faces of 16 crystals), and five elements' mean surface energies within 21% of measurement; compounds' are untested."}, "notes": ["The surface stress is rough: in our test on one face of a metal, it went from 0.8 to 1.9 N/m with the mesh and the thickness.", "The cut leaves half of one plane on each side, and a face that ends in a whole plane can have very different values.", "The cut breaks 24.7 Dy–Cu (3.26 Å), 24.7 Dy–Ge (3.10 Å) and 6.2 Ge–Ge (2.44 Å) bonds per nm², for the two new faces together.", "The slab is bare and stoichiometric. A learned potential (PET-OMat) chose its cut and starting positions, from which r²SCAN relaxed it. A reconstruction may have been missed, and no other thickness was tried.", "The remaining notes are on the crystal's structure and ground state.", "Dy is calculated as trivalent, with its 4f electrons held in the core, so their moment and levels are left out. Its PAW file is pslibrary's, regenerated with an added f projector that was set by agreement with VASP."], "values": {"surface_energy_J_per_m2": 1.54, "work_function_eV": 3.25, "tensile_surface_stress_averaged_over_directions_N_per_m": 0.5, "outer_atoms_move_out_from_slab_middle_A": {"Dy": -0.49}}, "structure": {"cell": {"a": 4.023, "c": 10.241}, "sites": [["Dy", "2a", 0, 0, 0], ["Cu", "4d", 0, 0.5, 0.25], ["Ge", "4e", 0, 0, 0.3807]], "relaxed_in": "r²SCAN", "starting_structure": "a calculated one from the Materials Project", "slab": {"atoms": 30, "thickness_A": 15.4, "surface_cell": {"a": 4.02, "b": 8.04, "gamma": 90.0}}}, "ground_state": {"method": "r²SCAN", "program": "our DFT code", "energy_above_hull_meV_per_atom": 0, "magnetic_order_without_4f_moments": "none"}, "notes_on_the_results": {"notes": ["Another cut of this face gives 1.58 J/m², as the mean of its two sides."]}, "run_times": {"this_property": ["The learned potential PET-OMat, first guess at the structure, which DFT may not use (5 atoms): 7 s on 4 vCPUs (AMD EPYC).", "The learned potential PET-OMat, screening and relaxations of candidate slabs, 3 runs (at most 112 atoms): from 30 s (1 face) to 2.7 min (13 faces) on 16 vCPUs (AMD EPYC), summing to 3.9 min.", "Our DFT code, r²SCAN relaxation in a fixed cell (30 atoms, 45 k-points, cell with vacuum, 6 steps): 6.1 min on 4 vCPUs (Intel Xeon Platinum 8259CL).", "Our DFT code, r²SCAN single point (30 atoms, 98 k-points, cell with vacuum): 5 s on one H100 GPU.", "Our DFT code, r²SCAN single point (5 atoms, 2,450 k-points): 64 s on 4 vCPUs (Intel Xeon 6975P-C).", "Our DFT code, r²SCAN relaxation in a fixed cell, 4 runs (cell with vacuum): from 17 s (15 atoms, 81 k-points, 4 steps) to 76 s (40 atoms, 36 k-points, 5 steps) on 16 vCPUs (AMD EPYC), summing to 3.1 min.", "Our DFT code, r²SCAN single point, 3 runs: from 44 s (5 atoms, 2,548 k-points) to 66 s (15 atoms, 196 k-points, cell with vacuum) on 4 vCPUs (AMD EPYC), summing to 2.9 min.", "Our DFT code, r²SCAN single point, 5 runs: from 22 s (10 atoms, 1,260 k-points) to 79 s (20 atoms, 196 k-points, cell with vacuum) on 16 vCPUs (AMD EPYC), summing to 4.3 min.", "Together these used 3.7 vCPU-hours and 5 s of an H100.", "These runs were for 5 cuts of its faces together."]}}